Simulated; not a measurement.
{"series": "The Σ21 (111) twist boundary in rock salt crystals", "what_changes": "the crystal", "about": "These values are gathered from the members' own records, and the series may have further members that aren't given here. A pair of members is compared in the methods that have both. The methods disagree on it if two put it in opposite orders, each by more than any stated margin, and it's otherwise too close to tell if one is within that margin. Signs are counted likewise. A percentage is null where the mean size is within the margin. Agreement between methods doesn't show that they're right.", "quantities": [{"quantity": "the boundary's energy, in J/m²", "methods_and_checks": [{"for": ["MgO"], "about": "DFT at 0 K in the DFT code, on the lowest form that a search with potentials found, but for any that was set aside. r²SCAN relaxed it, and HSE06 and PBEsol are single points, scaled to their own bulk volumes. The boundary has the crystal's own composition. The parted faces keep the boundary's repeat, or a small multiple of it, with no larger reconstruction, and may keep part of the boundary. A larger repeat or a further search may find a weaker cut. Too few measurements could be compared to pass or fail our energies of oxides' boundaries. The mean error of r²SCAN was 0.83 J/m² for 2 loosely measured polycrystals, MgO and Al₂O₃ (45% of their size). Two or three ordered boundaries stood for each."}, {"for": ["TiN"], "about": "DFT at 0 K in the DFT code, on the lowest form that a search with potentials found, but for any that was set aside. r²SCAN relaxed it, and PBEsol and RPBE are single points, scaled to their own bulk volumes. The boundary has the crystal's own composition. The parted faces keep the boundary's repeat, with no larger reconstruction, and may keep part of the boundary. A larger repeat or a further search may find a weaker cut. Our energies of conducting compounds' boundaries have no lab check, as we found no usable measurement."}], "members": [{"member": "MgO", "r²SCAN": 1.453, "HSE06": 1.42, "PBEsol": 1.351}, {"member": "TiN", "note": "With all its atoms free, the cleaved cell's thin grains or its second boundary changed, and r²SCAN's work of separation was 4.10 J/m². So the half of it around that boundary was held, which can leave the work a few per cent high.", "r²SCAN": 1.785, "PBEsol": 1.855, "RPBE": 1.538}], "agreement": {"margin": 0.02, "all methods": {"on_each_member's_sign": {"agree": 2, "disagree": 0}, "on_each_pair's_order": {"agree": 1, "disagree": 0}}, "PBEsol against r²SCAN": {"on_each_member's_sign": {"agree": 2, "disagree": 0}, "on_each_pair's_order": {"agree": 1, "disagree": 0}, "mean_difference": -0.016, "mean_absolute_difference_as_percent_of_the_mean_size": 5.3, "mean_absolute_difference_in_changes_between_members_as_percent_of_their_mean_size": 51.8}}}, {"quantity": "the work of separation, in J/m²", "methods_and_checks": [{"for": ["MgO"], "about": "DFT at 0 K in the DFT code, on the lowest form that a search with potentials found, but for any that was set aside. r²SCAN relaxed it, and HSE06 and PBEsol are single points, scaled to their own bulk volumes. The boundary has the crystal's own composition. The parted faces keep the boundary's repeat, or a small multiple of it, with no larger reconstruction, and may keep part of the boundary. A larger repeat or a further search may find a weaker cut. Too few measurements could be compared to pass or fail our energies of oxides' boundaries. The mean error of r²SCAN was 0.83 J/m² for 2 loosely measured polycrystals, MgO and Al₂O₃ (45% of their size). Two or three ordered boundaries stood for each."}, {"for": ["TiN"], "about": "DFT at 0 K in the DFT code, on the lowest form that a search with potentials found, but for any that was set aside. r²SCAN relaxed it, and PBEsol and RPBE are single points, scaled to their own bulk volumes. The boundary has the crystal's own composition. The parted faces keep the boundary's repeat, with no larger reconstruction, and may keep part of the boundary. A larger repeat or a further search may find a weaker cut. Our energies of conducting compounds' boundaries have no lab check, as we found no usable measurement."}], "members": [{"member": "MgO", "r²SCAN": 3.35, "HSE06": 3.06, "PBEsol": 3.15}, {"member": "TiN", "note": "With all its atoms free, the cleaved cell's thin grains or its second boundary changed, and r²SCAN's work of separation was 4.10 J/m². So the half of it around that boundary was held, which can leave the work a few per cent high.", "r²SCAN": 4.11, "PBEsol": 4.33, "RPBE": 3.1}], "agreement": {"margin": 0.04, "all methods": {"on_each_member's_sign": {"agree": 2, "disagree": 0}, "on_each_pair's_order": {"agree": 1, "disagree": 0}}, "PBEsol against r²SCAN": {"on_each_member's_sign": {"agree": 2, "disagree": 0}, "on_each_pair's_order": {"agree": 1, "disagree": 0}, "mean_difference": 0.01, "mean_absolute_difference_as_percent_of_the_mean_size": 5.6, "mean_absolute_difference_in_changes_between_members_as_percent_of_their_mean_size": 55.3}}}, {"quantity": "the excess volume, in Å³/Å²", "methods_and_checks": [{"for": ["MgO"], "about": "DFT at 0 K in the DFT code, on the lowest form that a search with potentials found, but for any that was set aside. r²SCAN relaxed it, and HSE06 and PBEsol are single points, scaled to their own bulk volumes. The boundary has the crystal's own composition. The parted faces keep the boundary's repeat, or a small multiple of it, with no larger reconstruction, and may keep part of the boundary. A larger repeat or a further search may find a weaker cut. Too few measurements could be compared to pass or fail our energies of oxides' boundaries. The mean error of r²SCAN was 0.83 J/m² for 2 loosely measured polycrystals, MgO and Al₂O₃ (45% of their size). Two or three ordered boundaries stood for each."}, {"for": ["TiN"], "about": "DFT at 0 K in the DFT code, on the lowest form that a search with potentials found, but for any that was set aside. r²SCAN relaxed it, and PBEsol and RPBE are single points, scaled to their own bulk volumes. The boundary has the crystal's own composition. The parted faces keep the boundary's repeat, with no larger reconstruction, and may keep part of the boundary. A larger repeat or a further search may find a weaker cut. Our energies of conducting compounds' boundaries have no lab check, as we found no usable measurement."}], "members": [{"member": "MgO", "r²SCAN": 0.2}, {"member": "TiN", "note": "With all its atoms free, the cleaved cell's thin grains or its second boundary changed, and r²SCAN's work of separation was 4.10 J/m². So the half of it around that boundary was held, which can leave the work a few per cent high.", "r²SCAN": 0.24}]}]}